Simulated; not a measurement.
{"formula": "AgSeF6", "space_group": "Fm-3m", "property": "plasma frequency and Fermi velocity", "method": {"name": "r²SCAN", "program": "The DFT code and BoltzTraP2 26.3.1", "known_error": "In our tests on 28 metals, its plasma frequencies missed the measured ones by 13% in the median and were mostly too high, most of all in the magnets Fe and FeSn, at 1.7 and 2.6 times the measured."}, "notes": ["BoltzTraP2 interpolated the bands from 226 irreducible k-points. The sums over the Fermi surface are at 300 K, without spin–orbit coupling. The plasma frequency is Drude's, unscreened. All electrons are taken to have one mean free path λ, which isn't calculated. Correlations that make electrons heavier are left out."], "caution": "The crystal's structure or ground state is in some doubt; see the notes after the results.", "structure": {"cell": {"a": 8.29}, "sites": [["Ag", "4a", 0, 0, 0], ["Se", "4b", 0.5, 0.5, 0.5], ["F", "24e", 0.2751, 0, 0]], "relaxed_in": "r²SCAN", "starting_structure": "a calculated one from the Open Quantum Materials Database"}, "values": {"plasma_frequency_eV": 2.67, "rms_fermi_velocity_1e5_m_per_s": 5.59, "resistivity_times_mean_free_path_1e-16_ohm_m2": 38.5}, "ground_state": {"method": "r²SCAN", "program": "dft", "energy_above_hull_meV_per_atom": 74, "magnetic_order": "none"}, "notes_on_the_results": {"notes": ["On their own k-mesh, these sums have 0.16 states per eV and atom at the Fermi level.", "The remaining notes are on the crystal's structure and ground state.", "The crystal's relaxation began in space group P-1 with 8 atoms in the primitive cell, and ended within 0.03 Å of the higher symmetry of space group Fm-3m.", "In our runs, under 1% of the halogen-rich crystals that began from a measured structure were metals without moments. So the real crystal may distort, split its valences or take moments, and have a gap, though HSE06 seldom opened one in such a metal's own structure."]}, "run_times": {"this_property": ["r²SCAN single point with band energies (8 atoms, 7×7×7 k-mesh, bands at 90 k-points): 18 s on 4 vCPUs (AMD EPYC).", "r²SCAN single point with band energies, 2 runs (8 atoms, 7×7×7 k-mesh): 8 s (bands at 226 k-points) and 11 s (bands at 320 k-points) on 16 vCPUs (AMD EPYC).", "BoltzTraP2, band interpolation and Boltzmann transport, 2 runs (8 atoms, 1 band): 2 s (90 irreducible k-points) and 2 s (226 irreducible k-points) on 4 vCPUs (AMD EPYC).", "Together these used 6.5 vCPU-minutes."]}}